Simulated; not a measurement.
{"material": "amorphous Zr₀.₆Hf₀.₄O₂ on Si", "family": "amorphous insulators on silicon, germanium and other cubic channels", "design": {"channel": "Si", "host": "Zr", "guest": "Hf", "share": 0.4, "nitrogen": 0}, "what": "one cell of amorphous Zr₀.₆Hf₀.₄O₂", "formula": "Hf13Zr20O66", "method": "Quenched from the melt with the learned potential PET-MAD, which also gave the vibrations, and relaxed with its cell in r²SCAN (our DFT code). The gap with vibrations is from one snapshot, so its difference from the gap at rest is noisy. A gap is at Γ. It passes over one filled level for every 20 anions, and up to as many empty ones that are spread over fewer than ten atoms. The optical permittivity is from r²SCAN in VASP.", "check_against_measurements": {"summary": "This method failed its check, against internal photoemission from one group on 12 channels and photoemission from seven groups on silicon. Between channels, a change in the insulator's conduction edge over the channel's valence edge was 0.68 eV off (root mean square), where 0.5 was allowed and predicting no change gives 0.70. A change of insulator was 0.69 eV off for electrons, against 0.64, and 0.87 for holes, against 0.92. Without silica, both were about twice as far off as predicting no change. Against internal photoemission, the conduction edges of insulators other than silica lay 0.5 eV too low on silicon, on average, and 0.5 eV too high on germanium. Barriers for holes were 0.7 eV too high on average, and Al₂O₃'s and HfO₂'s on silicon 0.9 to 2.3 eV too high. Nine of the alloy channels weren't compared, SiGe among them. The channel's gap, which the barrier for electrons subtracts, is unchecked, as are the density, the permittivity and the bonds.", "properties": {}}, "caveats": ["By our own rule, a cell is partly crystallised if its cations' strongest Bragg peak is over half a perfect crystal's. Glassy ones have 0.15 to 0.4 of it, and some lie between.", "The hybrid's gaps of these glasses can miss those of real films by about 2 eV either way. Silica's is 9.9 eV against a measured 8.9 (Afanas'ev and Stesmans, 2000)."], "quench_ps": 13.8, "partly_crystallised": false, "density_g_cm3": 6.982, "optical_permittivity_zz": 4.487, "gap_ev": {"r2scan": 4.447, "hse06": 5.57, "dielectric_dependent_pbe0": 6.076, "dielectric_dependent_pbe0_with_vibrations": 5.86}, "cations": {"Hf": {"anions_around": 6.538, "median_bond_angstrom": 2.108}, "Zr": {"anions_around": 6.85, "median_bond_angstrom": 2.142}}, "largest_force_left_ev_angstrom": 0.045, "structure_from_learned_potential": {"lattice_angstrom": [[10.729, 0.0, 0.0], [0.0, 10.729, 0.0], [0.0, 0.0, 10.729]], "sites_fractional": [["Hf", 0.5844, 0.2908, 0.3408], ["Hf", 0.5825, 0.7481, 0.6736], ["Hf", 0.1244, 0.7995, 0.9439], ["Zr", 0.076, 0.1558, 0.9581], ["Zr", 0.632, 0.9998, 0.1794], ["O", 0.7487, 0.3053, 0.6695], ["O", 0.1967, 0.1771, 0.82], ["Hf", 0.6663, 0.4577, 0.77], ["O", 0.9647, 0.7196, 0.2496], ["O", 0.2356, 0.4833, 0.1624], ["O", 0.6965, 0.642, 0.019], ["O", 0.5304, 0.185, 0.488], ["O", 0.4501, 0.118, 0.7825], ["Hf", 0.076, 0.9265, 0.6579], ["O", 0.4286, 0.6392, 0.0543], ["O", 0.2328, 0.4598, 0.8024], ["O", 0.7287, 0.0884, 0.8105], ["O", 0.4898, 0.1274, 0.2504], ["Zr", 0.2476, 0.6502, 0.6778], ["O", 0.7512, 0.4032, 0.3277], ["O", 0.9153, 0.8395, 0.547], ["O", 0.7089, 0.8855, 0.0227], ["Hf", 0.0372, 0.4332, 0.8318], ["O", 0.1344, 0.5974, 0.3826], ["Zr", 0.0315, 0.4531, 0.4881], ["O", 0.8879, 0.0785, 0.0063], ["Zr", 0.73, 0.9297, 0.4551], ["Zr", 0.6075, 0.1579, 0.6675], ["O", 0.0916, 0.5846, 0.9675], ["O", 0.3211, 0.9204, 0.2912], ["O", 0.7547, 0.8003, 0.7562], ["O", 0.5745, 0.3665, 0.1635], ["O", 0.8304, 0.3104, 0.1116], ["O", 0.1371, 0.9749, 0.0333], ["O", 0.8913, 0.5945, 0.4795], ["Zr", 0.3448, 0.2922, 0.7847], ["Zr", 0.8147, 0.751, 0.136], ["O", 0.7707, 0.0793, 0.5648], ["O", 0.9311, 0.2675, 0.8466], ["O", 0.2085, 0.91, 0.7949], ["Zr", 0.2854, 0.5324, 0.9788], ["O", 0.4074, 0.6501, 0.3375], ["O", 0.066, 0.921, 0.3429], ["O", 0.8911, 0.5597, 0.1023], ["Zr", 0.766, 0.2127, 0.9565], ["Zr", 0.0605, 0.5746, 0.1726], ["Zr", 0.1864, 0.1985, 0.5307], ["O", 0.0602, 0.5708, 0.6554], ["Zr", 0.4216, 0.0344, 0.4206], ["O", 0.5444, 0.4565, 0.4368], ["O", 0.0988, 0.3395, 0.9981], ["Hf", 0.7256, 0.4749, 0.119], ["O", 0.5312, 0.334, 0.7379], ["O", 0.0002, 0.7899, 0.7812], ["O", 0.544, 0.9685, 0.5956], ["O", 0.6981, 0.583, 0.6276], ["O", 0.2434, 0.1405, 0.3568], ["Zr", 0.1652, 0.0094, 0.2234], ["Zr", 0.1885, 0.3053, 0.2305], ["O", 0.5535, 0.6163, 0.8113], ["O", 0.6027, 0.1393, 0.0393], ["O", 0.1906, 0.3659, 0.4238], ["O", 0.2873, 0.0238, 0.5701], ["O", 0.0425, 0.1675, 0.2139], ["O", 0.5217, 0.8625, 0.8252], ["Hf", 0.8849, 0.2561, 0.2829], ["Zr", 0.3668, 0.7578, 0.2008], ["Zr", 0.905, 0.1927, 0.6584], ["O", 0.3355, 0.5307, 0.5791], ["O", 0.9402, 0.8151, 0.0041], ["O", 0.0166, 0.4101, 0.2697], ["O", 0.0571, 0.3308, 0.6504], ["O", 0.4975, 0.8657, 0.1152], ["O", 0.3843, 0.3355, 0.284], ["O", 0.971, 0.0338, 0.7831], ["O", 0.1948, 0.7399, 0.1208], ["O", 0.3907, 0.3677, 0.9649], ["O", 0.7268, 0.1511, 0.2968], ["Zr", 0.8826, 0.6688, 0.675], ["Hf", 0.6999, 0.5702, 0.4255], ["Hf", 0.3546, 0.4898, 0.4039], ["Zr", 0.4491, 0.2433, 0.0962], ["O", 0.266, 0.1775, 0.1066], ["O", 0.1585, 0.7826, 0.5642], ["O", 0.6925, 0.3948, 0.9426], ["O", 0.7798, 0.8999, 0.2673], ["O", 0.9329, 0.287, 0.4655], ["O", 0.2733, 0.6938, 0.8649], ["Hf", 0.5574, 0.7484, 0.9681], ["Hf", 0.8411, 0.9273, 0.8785], ["O", 0.6684, 0.7577, 0.495], ["Hf", 0.0333, 0.7579, 0.4187], ["O", 0.8671, 0.5212, 0.7943], ["Zr", 0.3826, 0.9516, 0.7263], ["O", 0.3981, 0.7705, 0.6395], ["O", 0.6998, 0.6329, 0.2537], ["O", 0.3275, 0.278, 0.6051], ["O", 0.0388, 0.0838, 0.5639], ["O", 0.5681, 0.9376, 0.3544]]}, "structure_after_r2scan": {"lattice_angstrom": [[10.905, -0.11, -0.017], [-0.11, 10.629, -0.106], [-0.017, -0.106, 10.675]], "sites_fractional": [["Hf", 0.6016, 0.2805, 0.3426], ["Hf", 0.5812, 0.7491, 0.6746], ["Hf", 0.1205, 0.7989, 0.9448], ["Zr", 0.0773, 0.1541, 0.95], ["Zr", 0.6307, 0.9972, 0.1789], ["O", 0.7501, 0.3044, 0.6749], ["O", 0.1983, 0.1762, 0.8124], ["Hf", 0.6677, 0.458, 0.7727], ["O", 0.9597, 0.7257, 0.2488], ["O", 0.2283, 0.4961, 0.161], ["O", 0.6901, 0.6378, 0.0229], ["O", 0.534, 0.1855, 0.4908], ["O", 0.4505, 0.1215, 0.7855], ["Hf", 0.0773, 0.9316, 0.6613], ["O", 0.4231, 0.6384, 0.0518], ["O", 0.2307, 0.4558, 0.8018], ["O", 0.7277, 0.0837, 0.812], ["O", 0.4942, 0.1294, 0.2524], ["Zr", 0.2444, 0.6566, 0.6775], ["O", 0.7582, 0.4001, 0.3331], ["O", 0.9144, 0.8426, 0.5469], ["O", 0.7084, 0.8836, 0.0219], ["Hf", 0.0359, 0.4387, 0.8273], ["O", 0.1186, 0.6031, 0.3781], ["Zr", 0.0346, 0.4561, 0.485], ["O", 0.8887, 0.0805, 0.0062], ["Zr", 0.7289, 0.9286, 0.4537], ["Zr", 0.6096, 0.1559, 0.6705], ["O", 0.0876, 0.5854, 0.9665], ["O", 0.3256, 0.9176, 0.2903], ["O", 0.7522, 0.8006, 0.7568], ["O", 0.5779, 0.3631, 0.1729], ["O", 0.8286, 0.309, 0.1141], ["O", 0.1315, 0.9776, 0.0266], ["O", 0.8901, 0.5915, 0.4841], ["Zr", 0.3473, 0.2934, 0.7811], ["Zr", 0.8127, 0.7506, 0.1346], ["O", 0.7717, 0.0801, 0.565], ["O", 0.9337, 0.2723, 0.8468], ["O", 0.2094, 0.9069, 0.7943], ["Zr", 0.28, 0.5293, 0.9778], ["O", 0.4022, 0.639, 0.3394], ["O", 0.0745, 0.9271, 0.343], ["O", 0.8879, 0.5588, 0.1017], ["Zr", 0.7666, 0.211, 0.957], ["Zr", 0.0547, 0.5784, 0.1748], ["Zr", 0.1893, 0.1992, 0.5245], ["O", 0.0578, 0.5739, 0.6617], ["Zr", 0.4212, 0.035, 0.4209], ["O", 0.5493, 0.4487, 0.4383], ["O", 0.1065, 0.3371, 0.0036], ["Hf", 0.7253, 0.4727, 0.1217], ["O", 0.5322, 0.3358, 0.735], ["O", 0.9947, 0.7974, 0.7826], ["O", 0.5444, 0.9681, 0.6018], ["O", 0.6978, 0.5824, 0.6288], ["O", 0.2532, 0.1375, 0.3559], ["Zr", 0.1742, 0.0078, 0.2185], ["Zr", 0.1879, 0.3106, 0.215], ["O", 0.5537, 0.6157, 0.8106], ["O", 0.6061, 0.1386, 0.043], ["O", 0.1901, 0.3664, 0.4155], ["O", 0.2913, 0.0264, 0.572], ["O", 0.0484, 0.1645, 0.2163], ["O", 0.5175, 0.8619, 0.8293], ["Hf", 0.8936, 0.2526, 0.2794], ["Zr", 0.3639, 0.7491, 0.2037], ["Zr", 0.907, 0.1961, 0.6552], ["O", 0.3209, 0.5326, 0.5757], ["O", 0.9374, 0.8142, 0.005], ["O", 0.0147, 0.4094, 0.2661], ["O", 0.0574, 0.3344, 0.6482], ["O", 0.4985, 0.8595, 0.1211], ["O", 0.3739, 0.3386, 0.2639], ["O", 0.9709, 0.0393, 0.7839], ["O", 0.1916, 0.7512, 0.1242], ["O", 0.3896, 0.3668, 0.966], ["O", 0.7338, 0.1462, 0.2982], ["Zr", 0.8803, 0.6698, 0.6756], ["Hf", 0.7045, 0.5658, 0.4282], ["Hf", 0.3669, 0.4751, 0.4084], ["Zr", 0.4492, 0.2427, 0.0975], ["O", 0.2685, 0.1705, 0.1033], ["O", 0.1543, 0.7857, 0.5646], ["O", 0.6908, 0.3909, 0.9442], ["O", 0.7768, 0.899, 0.2669], ["O", 0.9331, 0.2872, 0.4644], ["O", 0.2679, 0.6934, 0.8677], ["Hf", 0.5561, 0.7464, 0.9694], ["Hf", 0.8428, 0.9271, 0.8797], ["O", 0.6657, 0.7564, 0.4962], ["Hf", 0.0302, 0.7666, 0.4171], ["O", 0.8661, 0.5238, 0.7954], ["Zr", 0.3832, 0.9518, 0.7279], ["O", 0.3981, 0.7699, 0.6402], ["O", 0.7027, 0.6296, 0.2574], ["O", 0.3295, 0.2852, 0.5983], ["O", 0.0426, 0.0864, 0.5646], ["O", 0.5691, 0.9405, 0.3572]]}, "run_times": ["r²SCAN and HSE06 on the channel's crystal in our DFT code (8 atoms): 26 s on 16 vCPUs (Intel Xeon).", "melt, quench and vibrations of the glass with PET-MAD, 6 runs (99 atoms): 1,718 to 1,877 s each on 4 vCPUs (AMD EPYC).", "r²SCAN relaxation of the glass in our DFT code, 6 runs (99 atoms): 141 to 843 s each on 16 vCPUs (AMD EPYC, Intel Xeon).", "levels of the glass in our DFT code, once with HSE06 and twice with dielectric-dependent PBE0, 6 runs (99 atoms): 269 to 452 s each on 16 vCPUs (AMD EPYC).", "melt and quench of the insulator on the channel with PET-MAD, 10 runs (209 atoms): 572 to 1,321 s each on 16 vCPUs (AMD EPYC, Intel Xeon).", "r²SCAN relaxation of the stack in our DFT code, 10 runs (209 atoms): 107 to 210 s each on 16 vCPUs (AMD EPYC, Intel Xeon)."]}